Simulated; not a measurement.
{"series": "SiI2OCH(CH3)2* → SiIOCH(CH3)2* + I*, on the clean faces of conductors", "what_changes": "the face", "about": "These values are gathered from the members' own records, and the series may have further members that aren't given here. A pair of members is compared in the methods that have both. The methods disagree on it if two put it in opposite orders, each by more than any stated margin, and it's otherwise too close to tell if one is within that margin. Signs are counted likewise. A percentage is null where the mean size is within the margin. Agreement between methods doesn't show that they're right.", "quantities": [{"quantity": "the reaction's energy, in eV", "methods_and_checks": ["Plane-wave PAW DFT. rev-vdW-DF2 made the structures and vibrations, from starts that learned potentials proposed, and r²SCAN+rVV10, optB88-vdW and RPBE are single points on those structures. optB88-vdW is close kin to rev-vdW-DF2, so their agreement shows little, and RPBE has no dispersion, so it binds large fragments too weakly. A star marks what is adsorbed. Each fragment is alone in its cell on a clean face, where a film that grows is crowded and rough. Energies are electronic, with no zero-point energy unless they say so. Against 9 binding energies of H, O and small molecules on Ru, Rh and Ir, derived from measurements, the mean absolute error was 0.33 eV (29% of the mean size) in rev-vdW-DF2, 0.49 (43%) in r²SCAN+rVV10, 0.33 (29%) in optB88-vdW and 0.29 (25%) in RPBE. In rev-vdW-DF2, all of them were too strong. RPBE's error is mostly that of NH₃ and two alkanes, which it binds too weakly or not at all. In rev-vdW-DF2, 7 differences between them of over 0.2 eV (0.61 on average) were 25% off, and 100% had the right sign. So rev-vdW-DF2 missed our pass mark (0.2 eV and 25%, with differences under 50% off and 85% right in sign). Trends between faces are barely tested. No measured case had a halogen, a precursor or a large ligand, or was on Mo or a compound."], "members": [{"member": "C49-TiSi₂(021)", "rev-vdW-DF2": -0.76, "r²SCAN+rVV10": -0.84, "optB88-vdW": -0.62, "RPBE": -0.7}, {"member": "C54-TiSi₂(111)", "rev-vdW-DF2": -0.04, "r²SCAN+rVV10": -0.03, "optB88-vdW": 0.02, "RPBE": -0.22}, {"member": "C54-TiSi₂(131)", "rev-vdW-DF2": -1.1, "r²SCAN+rVV10": -1.31, "optB88-vdW": -1.07, "RPBE": -1.18}, {"member": "Ti₅Si₃(0001)", "note": "SiI2OCH(CH3)2* has no spin in r²SCAN+rVV10, which would make the slab a stronger magnet. Its energy includes rev-vdW-DF2's change with spin less the clean slab's, of -0.01 eV. SiI2OCH(CH3)2* had the program's warning on its electronic state: unconfirmed state. SiIOCH(CH3)2* has no spin in r²SCAN+rVV10, which would make the slab a stronger magnet. Its energy includes rev-vdW-DF2's change with spin less the clean slab's, of -0.01 eV. SiIOCH(CH3)2* had the program's warning on its electronic state: unconfirmed state. I* has no spin in r²SCAN+rVV10, which would make the slab a stronger magnet. Its energy includes rev-vdW-DF2's change with spin less the clean slab's, of -0.03 eV. I* had the program's warning on its electronic state: unconfirmed state.", "rev-vdW-DF2": -1.39, "r²SCAN+rVV10": -1.41, "optB88-vdW": -1.38, "RPBE": -1.26}], "agreement": {"margin": 0.05, "all methods but RPBE": {"on_each_member's_sign": {"agree": 3, "disagree": 0, "too_close_to_tell": 1}, "on_each_pair's_order": {"agree": 6, "disagree": 0}}, "all methods": {"on_each_member's_sign": {"agree": 3, "disagree": 0, "too_close_to_tell": 1}, "on_each_pair's_order": {"agree": 6, "disagree": 0}}, "r²SCAN+rVV10 against rev-vdW-DF2": {"on_each_member's_sign": {"agree": 3, "disagree": 0, "too_close_to_tell": 1}, "on_each_pair's_order": {"agree": 6, "disagree": 0}, "mean_difference": -0.075, "mean_absolute_difference_as_percent_of_the_mean_size": 9.7, "mean_absolute_difference_in_changes_between_members_as_percent_of_their_mean_size": 16.4}, "optB88-vdW against rev-vdW-DF2": {"on_each_member's_sign": {"agree": 3, "disagree": 0, "too_close_to_tell": 1}, "on_each_pair's_order": {"agree": 6, "disagree": 0}, "mean_difference": 0.06, "mean_absolute_difference_as_percent_of_the_mean_size": 7.3, "mean_absolute_difference_in_changes_between_members_as_percent_of_their_mean_size": 9.6}, "RPBE against rev-vdW-DF2": {"on_each_member's_sign": {"agree": 3, "disagree": 0, "too_close_to_tell": 1}, "on_each_pair's_order": {"agree": 6, "disagree": 0}, "mean_difference": -0.0175, "mean_absolute_difference_as_percent_of_the_mean_size": 13.7, "mean_absolute_difference_in_changes_between_members_as_percent_of_their_mean_size": 24.4}}}, {"quantity": "the barrier, as the rise from the reactants to the highest of them, the top and the products, in eV", "methods_and_checks": ["Plane-wave PAW DFT. rev-vdW-DF2 made the structures and vibrations, from starts that learned potentials proposed, and r²SCAN+rVV10, optB88-vdW and RPBE are single points on those structures. optB88-vdW is close kin to rev-vdW-DF2, so their agreement shows little, and RPBE has no dispersion, so it binds large fragments too weakly. A star marks what is adsorbed. Each fragment is alone in its cell on a clean face, where a film that grows is crowded and rough. Energies are electronic, with no zero-point energy unless they say so. Against 15 barriers of small molecules on Ru, Rh, Ir and NiAl, derived from measurements (three are those of functionals that match molecular beams, one of them RPBE), the mean absolute error was 0.41 eV (46% of the mean size) in rev-vdW-DF2, 0.50 (55%) in r²SCAN+rVV10, 0.35 (39%) in optB88-vdW and 0.16 (18%) in RPBE. On average rev-vdW-DF2 put the 7 from the gas 0.56 eV (77%) too low, the 5 splittings on the surface 0.29 eV (31%) too low and the 3 recombinations 0.28 eV (22%) too high. In rev-vdW-DF2, 29 differences between them of over 0.2 eV (0.87 on average) were 58% off, and 86% had the right sign. So rev-vdW-DF2 missed our pass mark (0.2 eV and 25%, with differences under 50% off and 85% right in sign). RPBE met it. Trends between faces are barely tested. No measured case had a halogen, a precursor or a large ligand, or was on Mo or a silicide."], "members": [{"member": "C49-TiSi₂(021)", "note": "The saddle's mode hardly changes the reacting Si–I distance, so it's mainly another motion, such as a turn, a slide or an approach to the slab.", "rev-vdW-DF2": 0.0, "r²SCAN+rVV10": 0.15, "optB88-vdW": 0.13, "RPBE": 0.2}, {"member": "C54-TiSi₂(111)", "rev-vdW-DF2": 0.15, "r²SCAN+rVV10": 0.16, "optB88-vdW": 0.14, "RPBE": 0.0}, {"member": "C54-TiSi₂(131)", "rev-vdW-DF2": 0.01, "r²SCAN+rVV10": 0.02, "optB88-vdW": 0.0, "RPBE": 0.01}, {"member": "Ti₅Si₃(0001)", "note": "SiI2OCH(CH3)2* has no spin in r²SCAN+rVV10, which would make the slab a stronger magnet. Its energy includes rev-vdW-DF2's change with spin less the clean slab's, of -0.01 eV. SiI2OCH(CH3)2* had the program's warning on its electronic state: unconfirmed state. SiIOCH(CH3)2* has no spin in r²SCAN+rVV10, which would make the slab a stronger magnet. Its energy includes rev-vdW-DF2's change with spin less the clean slab's, of -0.01 eV. SiIOCH(CH3)2* had the program's warning on its electronic state: unconfirmed state. I* has no spin in r²SCAN+rVV10, which would make the slab a stronger magnet. Its energy includes rev-vdW-DF2's change with spin less the clean slab's, of -0.03 eV. I* had the program's warning on its electronic state: unconfirmed state. The top has no spin in r²SCAN+rVV10, which would make the slab a stronger magnet. Its energy includes rev-vdW-DF2's change with spin less the clean slab's, of -0.03 eV. The top had the program's warning on its electronic state: changed order, unconfirmed state. ", "rev-vdW-DF2": 0.58, "r²SCAN+rVV10": 0.64, "optB88-vdW": 0.63, "RPBE": 0.53}], "agreement": {"margin": 0.05, "all methods but RPBE": {"on_each_member's_sign": {"agree": 2, "disagree": 0, "too_close_to_tell": 2}, "on_each_pair's_order": {"agree": 4, "disagree": 0, "too_close_to_tell": 2}}, "all methods": {"on_each_member's_sign": {"agree": 1, "disagree": 0, "too_close_to_tell": 3}, "on_each_pair's_order": {"agree": 3, "disagree": 1, "too_close_to_tell": 2}}, "r²SCAN+rVV10 against rev-vdW-DF2": {"on_each_member's_sign": {"agree": 2, "disagree": 0, "too_close_to_tell": 2}, "on_each_pair's_order": {"agree": 4, "disagree": 0, "too_close_to_tell": 2}, "mean_difference": 0.0575, "mean_absolute_difference_as_percent_of_the_mean_size": 31.1, "mean_absolute_difference_in_changes_between_members_as_percent_of_their_mean_size": 25.0}, "optB88-vdW against rev-vdW-DF2": {"on_each_member's_sign": {"agree": 2, "disagree": 0, "too_close_to_tell": 2}, "on_each_pair's_order": {"agree": 4, "disagree": 0, "too_close_to_tell": 2}, "mean_difference": 0.04, "mean_absolute_difference_as_percent_of_the_mean_size": 27.0, "mean_absolute_difference_in_changes_between_members_as_percent_of_their_mean_size": 25.5}, "RPBE against rev-vdW-DF2": {"on_each_member's_sign": {"agree": 1, "disagree": 0, "too_close_to_tell": 3}, "on_each_pair's_order": {"agree": 3, "disagree": 1, "too_close_to_tell": 2}, "mean_difference": 0.0, "mean_absolute_difference_as_percent_of_the_mean_size": 54.1, "mean_absolute_difference_in_changes_between_members_as_percent_of_their_mean_size": 58.5}}}]}